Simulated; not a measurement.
{"formula": "Pd5Pt4In4", "space_group": "I4/m", "property": "Bader charges", "method": {"name": "r²SCAN, with Bader's analysis of the density", "program": "our DFT code", "known_error": "In our tests on over 100 crystals, our DFT code's and VASP's mean charges of an element differed by 0.01 e in the median, and by about 0.3 e at most, in perchlorates, where our DFT code's match a calculation with all the electrons."}, "notes": ["Sites are numbered by element in the order of the structure's list, and are given only where an element's atoms differ by 0.05 e or more.", "A Bader charge is not an oxidation state: in a salt it's usually smaller, and in an alloy it also counts how the atoms share the space.", "Our own script averages the atoms' charges, and gives any maximum of the density on a bond between two like atoms of a non-metal or metalloid to those atoms.", "Electrons between the atoms, as in an electride, count as an atom's unless the density has a maximum there.", "The values leave out spin–orbit coupling."], "structure": {"cell": {"a": 10.198, "c": 4.109}, "sites": [["Pd", "2a", 0, 0, 0], ["Pd", "8h", 0.3083, 0.4423, 0], ["Pt", "8h", 0.0864, 0.6096, 0], ["In", "8h", 0.1333, 0.2303, 0]], "relaxed_in": "r²SCAN", "starting_structure": "a calculated one from the Alexandria database"}, "values": {"mean_charges_e": {"Pd": -0.31, "Pt": -0.49, "In": 0.88}, "charges_of_unlike_sites_e": {"Pd1": -0.36, "Pd2": -0.3}, "mean_basin_volumes_Å3": {"Pd": 16.5, "Pt": 18.4, "In": 14.4}}, "ground_state": {"method": "r²SCAN", "program": "our DFT code", "energy_above_hull_meV_per_atom": 49, "magnetic_order": "none"}, "run_times": {"this_property": ["Our DFT code, r²SCAN single point with Bader charges (13 atoms, 648 k-points): 22 s on 16 vCPUs (AMD EPYC)."]}}